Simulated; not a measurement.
{"formula": "KI", "space_group": "Fm-3m", "property": "relaxed structure and ground state", "method": {"name": "RPBE", "program": "dft", "in_general": "The crystal is relaxed with density functional theory in a plane-wave PAW code, using RPBE, a GGA functional, with spin. DFT starts from a learned potential's guess (PET-MAD or PET-OMat) where that lies near the starting structure, and from the starting structure too where the guess goes far. A few collinear magnetic orders are tried wherever a moment survives, and the relaxation keeps the starting symmetry unless such an order lowers it. All this is at 0 K, for perfectly ordered crystals, without zero-point energy, spin–orbit coupling, a Hubbard U or long-range dispersion forces.", "caveats": ["Spin–orbit coupling, which is left out, may narrow this gap. In our tests on 207 iodides, pooled over methods from PBE and r²SCAN to hybrids and G₀W₀, it took 0.2 eV off the gap in the median, and up to 0.5."]}, "values": {"volume_Å3_per_atom": 51.2, "density_g_per_cm3": 2.69, "formation_energy_eV_per_atom": -1.506, "band_gap_eV": 3.94, "least_direct_gap_eV": 3.94, "magnetic_order": "none"}, "structure": {"cell": {"a": 7.427}, "sites": [["K", "4a", 0, 0, 0], ["I", "4b", 0.5, 0.5, 0.5]], "relaxed_in": "RPBE", "starting_structure": "a measured one from the Crystallography Open Database", "before_relaxation": {"space_group": "Fm-3m", "cell": {"a": 7.049}, "sites": [["K", "4a", 0, 0, 0], ["I", "4b", 0.5, 0.5, 0.5]]}}, "measured": ["Measured at an unlisted temperature: a = 7.066 Å (Wyckoff, Crystal Structures, volume 1, 1963; COD 9008654). The relaxed volume is 16.1% larger.", "The calculation began from the structure of COD 9009735 (the Crystallography Open Database).", "That cell is probably in kX units, and so 0.2% too short, which makes its volume 0.6% too small."], "notes_on_the_results": {"notes": ["Relaxed KI: space group Fm-3m, 2 atoms in the primitive cell, 51.20 Å³ per atom, 2.69 g/cm³", "Neighbours: K has 6 I at 3.71 Å [KI₆ octahedron]. I has 6 K at 3.71 Å.", "Formation energy: −1.506 eV per atom, from bcc K (space group Im-3m) and solid I₂ (space group Cmce).", "Magnetism: no moments survive from a start with parallel spins.", "Band gap (RPBE): 3.94 eV, direct, at Γ. Spin–orbit coupling, which is left out, may narrow this gap. In our tests on 207 iodides, pooled over methods from PBE and r²SCAN to hybrids and G₀W₀, it took 0.2 eV off the gap in the median, and up to 0.5."]}, "run_times": {"this_calculation": ["RPBE single point (2 atoms, 5×5×5 k-mesh, spin-polarised): 2 s on 4 vCPUs (Intel Xeon).", "RPBE relaxation, 2 runs (2 atoms): 2 s (7×7×7 k-mesh, 2 steps) and 3 s (5×5×5 k-mesh, 6 steps) on 4 vCPUs (Intel Xeon).", "RPBE single point with band energies, 2 runs (2 atoms, 5×5×5 k-mesh): 1 s (bands at 2 k-points) and 2 s (bands at 29 k-points) on 4 vCPUs (Intel Xeon).", "Together these used 40 vCPU-seconds."]}}